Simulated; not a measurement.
{"material": "amorphous Sc₀.₉Nd₀.₁O₁.₂₉N₀.₁₄ on GaN", "family": "amorphous insulators on GaN and silicon carbide", "design": {"channel": "GaN", "host": "Sc", "guest": "Nd", "share": 0.1, "nitrogen": 0.1}, "what": "one periodic stack of partly crystallised Sc₀.₉Nd₀.₁O₁.₂₉N₀.₁₄ and GaN(0001), with two interfaces", "formula": "Ga120Nd5Sc43H18N128O69", "method": "Quenched from the melt with the learned potential PET-MAD, and partly relaxed in r²SCAN (our DFT code) with the channel's inner planes held. The barriers use this stack's line-up, HSE06 edges for the channel, and dielectric-dependent PBE0 edges for the vibrating glass. The channel is two mirrored halves, whose backs are capped with hydrogen and face each other across a gap.", "check_against_measurements": {"summary": "Barriers for holes were compared with 18 photoemission values from three groups, mostly of simple oxides on GaN. A change of insulator within one group's values was 0.63 eV off, against 1.03 eV for predicting no change, but among the metal oxides alone it was hardly better than predicting no change. Barriers for electrons failed the same check (1.6 eV off, no better than no change), and oxynitrides, the interface's own dipole and the other properties are unchecked.", "properties": {"barrier for holes": {"bar": "missed, with an error in a change of 0.63 eV, where 0.5 was allowed and predicting no change gives 1.03", "least_change_taken_as_resolved": "0.65 eV"}}, "failed": {"barrier for electrons": "an error in a change of 1.63 eV, against a bar of 0.50 and 1.60 for predicting no change"}}, "known_limit": "Against 12 measured cases on GaN and SiC, ten of this method's conduction edges were within about 0.8 eV, as often high as low. MgO's was about 3 eV too low, and that of an oxide of Al and Ti 1.5 eV too high. So a change in the barrier for electrons between insulators was no better than predicting none. Where our DFT code holds a lanthanide's 4f shell in the core, it uses pslibrary's PAW files with an added f projector. That projector was set by agreement with VASP, so a repeat in VASP isn't wholly independent.", "caveats": ["The learned potential treated Nd as La. DFT has Nd with its 4f shell in the core, so the edges leave out any 4f levels.", "By our own rule, a cell is partly crystallised if its cations' strongest Bragg peak is over half a perfect crystal's. Glassy ones have 0.15 to 0.4 of it, and some lie between.", "The hybrid's gaps of these glasses can miss those of real films by about 2 eV either way. Silica's is 9.9 eV against a measured 8.9 (Afanas'ev and Stesmans, 2000), and MgO's barriers on GaN are 2.3 eV for holes and 0.1 for electrons, against a measured 1.2 and 2.8 (Supardan and colleagues, 2019)."], "quench_ps": 13.8, "partly_crystallised": true, "strongest_bragg_peak_of_the_cations": 0.553, "barriers_ev": {"electrons": 1.364, "holes": 0.233}, "r2scan_gap_at_one_k_point_ev": 2.052, "largest_force_left_ev_angstrom": 0.09, "structure_from_learned_potential": {"lattice_angstrom": [[9.567, 5.524, 0.0], [-9.567, 5.524, 0.0], [0.0, 0.0, 47.248]], "sites_fractional": [["Ga", 0.9994, 0.5047, 0.5963], ["Ga", 0.1657, 0.8359, 0.5948], ["Ga", 0.9972, 0.0018, 0.5926], ["Ga", 0.1656, 0.3379, 0.5946], ["Ga", 0.3288, 0.6686, 0.596], ["Ga", 0.3317, 0.1727, 0.5935], ["Ga", 0.4953, 0.5006, 0.5944], ["Ga", 0.6635, 0.8314, 0.5931], ["Ga", 0.4971, 0.0022, 0.5919], ["Ga", 0.6667, 0.3374, 0.5924], ["Ga", 0.8355, 0.6704, 0.592], ["Ga", 0.83, 0.1701, 0.5928], ["N", 0.1649, 0.6688, 0.5805], ["N", 0.332, 0.0056, 0.5802], ["N", 0.1663, 0.1721, 0.5804], ["N", 0.3308, 0.5038, 0.5811], ["N", 0.4959, 0.8332, 0.5808], ["N", 0.4982, 0.3363, 0.5803], ["N", 0.6634, 0.6651, 0.5803], ["N", 0.8294, 0.0013, 0.5802], ["N", 0.6642, 0.1682, 0.5794], ["N", 0.8338, 0.5018, 0.5798], ["N", 0.0011, 0.8381, 0.5793], ["N", 0.9987, 0.3364, 0.581], ["Ga", 0.1664, 0.6667, 0.5395], ["Ga", 0.3324, 0.0004, 0.5388], ["Ga", 0.167, 0.1679, 0.5388], ["Ga", 0.3329, 0.5009, 0.5394], ["Ga", 0.4987, 0.8324, 0.539], ["Ga", 0.4997, 0.3338, 0.5388], ["Ga", 0.6661, 0.666, 0.5389], ["Ga", 0.8328, 0.0001, 0.5387], ["Ga", 0.6665, 0.1668, 0.5383], ["Ga", 0.8344, 0.5002, 0.5388], ["Ga", 0.0008, 0.834, 0.5385], ["Ga", 0.0003, 0.3345, 0.5393], ["N", 0.0, 0.5, 0.5253], ["N", 0.1667, 0.8333, 0.5253], ["N", 0.0, 0.0, 0.5253], ["N", 0.1667, 0.3333, 0.5253], ["N", 0.3333, 0.6667, 0.5253], ["N", 0.3333, 0.1667, 0.5253], ["N", 0.5, 0.5, 0.5253], ["N", 0.6667, 0.8333, 0.5253], ["N", 0.5, 0.0, 0.5253], ["N", 0.6667, 0.3333, 0.5253], ["N", 0.8333, 0.6667, 0.5253], ["N", 0.8333, 0.1667, 0.5253], ["Ga", 0.0, 0.5, 0.4839], ["Ga", 0.1667, 0.8333, 0.4839], ["Ga", 0.0, 0.0, 0.4839], ["Ga", 0.1667, 0.3333, 0.4839], ["Ga", 0.3333, 0.6667, 0.4839], ["Ga", 0.3333, 0.1667, 0.4839], ["Ga", 0.5, 0.5, 0.4839], ["Ga", 0.6667, 0.8333, 0.4839], ["Ga", 0.5, 0.0, 0.4839], ["Ga", 0.6667, 0.3333, 0.4839], ["Ga", 0.8333, 0.6667, 0.4839], ["Ga", 0.8333, 0.1667, 0.4839], ["N", 0.1667, 0.6667, 0.4703], ["N", 0.3333, 1.0, 0.4703], ["N", 0.1667, 0.1667, 0.4703], ["N", 0.3333, 0.5, 0.4703], ["N", 0.5, 0.8333, 0.4703], ["N", 0.5, 0.3333, 0.4703], ["N", 0.6667, 0.6667, 0.4703], ["N", 0.8333, 1.0, 0.4703], ["N", 0.6667, 0.1667, 0.4703], ["N", 0.8333, 0.5, 0.4703], ["N", 0.0, 0.8333, 0.4703], ["N", 1.0, 0.3333, 0.4703], ["Ga", 0.1667, 0.6667, 0.4289], ["Ga", 0.3333, 1.0, 0.4289], ["Ga", 0.1667, 0.1667, 0.4289], ["Ga", 0.3333, 0.5, 0.4289], ["Ga", 0.5, 0.8333, 0.4289], ["Ga", 0.5, 0.3333, 0.4289], ["Ga", 0.6667, 0.6667, 0.4289], ["Ga", 0.8333, 1.0, 0.4289], ["Ga", 0.6667, 0.1667, 0.4289], ["Ga", 0.8333, 0.5, 0.4289], ["Ga", 0.0, 0.8333, 0.4289], ["Ga", 1.0, 0.3333, 0.4289], ["N", 0.0, 0.5, 0.4154], ["N", 0.1667, 0.8333, 0.4154], ["N", 0.0, 0.0, 0.4154], ["N", 0.1667, 0.3333, 0.4154], ["N", 0.3333, 0.6667, 0.4154], ["N", 0.3333, 0.1667, 0.4154], ["N", 0.5, 0.5, 0.4154], ["N", 0.6667, 0.8333, 0.4154], ["N", 0.5, 0.0, 0.4154], ["N", 0.6667, 0.3333, 0.4154], ["N", 0.8333, 0.6667, 0.4154], ["N", 0.8333, 0.1667, 0.4154], ["Ga", 0.0, 0.5, 0.374], ["Ga", 0.1667, 0.8333, 0.374], ["Ga", 0.0, 0.0, 0.374], ["Ga", 0.1667, 0.3333, 0.374], ["Ga", 0.3333, 0.6667, 0.374], ["Ga", 0.3333, 0.1667, 0.374], ["Ga", 0.5, 0.5, 0.374], ["Ga", 0.6667, 0.8333, 0.374], ["Ga", 0.5, 0.0, 0.374], ["Ga", 0.6667, 0.3333, 0.374], ["Ga", 0.8333, 0.6667, 0.374], ["Ga", 0.8333, 0.1667, 0.374], ["N", 0.1667, 0.6667, 0.3604], ["N", 0.3333, 1.0, 0.3604], ["N", 0.1667, 0.1667, 0.3604], ["N", 0.3333, 0.5, 0.3604], ["N", 0.5, 0.8333, 0.3604], ["N", 0.5, 0.3333, 0.3604], ["N", 0.6667, 0.6667, 0.3604], ["N", 0.8333, 1.0, 0.3604], ["N", 0.6667, 0.1667, 0.3604], ["N", 0.8333, 0.5, 0.3604], ["N", 0.0, 0.8333, 0.3604], ["N", 1.0, 0.3333, 0.3604], ["H", 0.3333, 1.0, 0.3388], ["H", 0.1667, 0.1667, 0.3388], ["H", 0.3333, 0.5, 0.3388], ["H", 0.5, 0.8333, 0.3388], ["H", 0.6667, 0.6667, 0.3388], ["H", 0.6667, 0.1667, 0.3388], ["H", 0.8333, 0.5, 0.3388], ["H", 0.0, 0.8333, 0.3388], ["H", 1.0, 0.3333, 0.3388], ["Ga", 0.9976, 0.4967, 0.999], ["Ga", 0.1683, 0.8334, 0.0079], ["Ga", 0.9998, 0.0009, 0.9984], ["Ga", 0.1671, 0.3333, 0.9992], ["Ga", 0.3354, 0.6658, 0.9988], ["Ga", 0.3297, 0.1638, 0.9993], ["Ga", 0.4986, 0.5, 0.0018], ["Ga", 0.6665, 0.8341, 0.0006], ["Ga", 0.4989, 0.9999, 0.999], ["Ga", 0.6707, 0.3352, 0.0008], ["Ga", 0.8345, 0.6648, 0.9992], ["Ga", 0.8333, 0.1662, 0.9996], ["N", 0.1667, 0.6643, 0.0128], ["N", 0.3344, 0.0004, 0.0147], ["N", 0.164, 0.1659, 0.0133], ["N", 0.3312, 0.4993, 0.0139], ["N", 0.499, 0.8333, 0.0135], ["N", 0.4994, 0.3317, 0.0137], ["N", 0.6694, 0.6675, 0.0134], ["N", 0.8343, 0.9994, 0.0135], ["N", 0.6657, 0.165, 0.0131], ["N", 0.8366, 0.5028, 0.0142], ["N", 0.9998, 0.8337, 0.0131], ["N", 0.0008, 0.3332, 0.0134], ["Ga", 0.1667, 0.6639, 0.0554], ["Ga", 0.3359, 0.0024, 0.056], ["Ga", 0.1663, 0.1668, 0.0545], ["Ga", 0.3326, 0.4995, 0.055], ["Ga", 0.4999, 0.8334, 0.0547], ["Ga", 0.5, 0.333, 0.0549], ["Ga", 0.6671, 0.6669, 0.0549], ["Ga", 0.8337, 0.0002, 0.0547], ["Ga", 0.6669, 0.1664, 0.0546], ["Ga", 0.8339, 0.5005, 0.055], ["Ga", 0.9979, 0.8337, 0.0555], ["Ga", 0.0002, 0.3329, 0.0546], ["N", 0.0, 0.5, 0.0685], ["N", 0.1667, 0.8333, 0.0685], ["N", 0.0, 0.0, 0.0685], ["N", 0.1667, 0.3333, 0.0685], ["N", 0.3333, 0.6667, 0.0685], ["N", 0.3333, 0.1667, 0.0685], ["N", 0.5, 0.5, 0.0685], ["N", 0.6667, 0.8333, 0.0685], ["N", 0.5, 0.0, 0.0685], ["N", 0.6667, 0.3333, 0.0685], ["N", 0.8333, 0.6667, 0.0685], ["N", 0.8333, 0.1667, 0.0685], ["Ga", 0.0, 0.5, 0.1099], ["Ga", 0.1667, 0.8333, 0.1099], ["Ga", 0.0, 0.0, 0.1099], ["Ga", 0.1667, 0.3333, 0.1099], ["Ga", 0.3333, 0.6667, 0.1099], ["Ga", 0.3333, 0.1667, 0.1099], ["Ga", 0.5, 0.5, 0.1099], ["Ga", 0.6667, 0.8333, 0.1099], ["Ga", 0.5, 0.0, 0.1099], ["Ga", 0.6667, 0.3333, 0.1099], ["Ga", 0.8333, 0.6667, 0.1099], ["Ga", 0.8333, 0.1667, 0.1099], ["N", 0.1667, 0.6667, 0.1235], ["N", 0.3333, 1.0, 0.1235], ["N", 0.1667, 0.1667, 0.1235], ["N", 0.3333, 0.5, 0.1235], ["N", 0.5, 0.8333, 0.1235], ["N", 0.5, 0.3333, 0.1235], ["N", 0.6667, 0.6667, 0.1235], ["N", 0.8333, 1.0, 0.1235], ["N", 0.6667, 0.1667, 0.1235], ["N", 0.8333, 0.5, 0.1235], ["N", 0.0, 0.8333, 0.1235], ["N", 1.0, 0.3333, 0.1235], ["Ga", 0.1667, 0.6667, 0.1649], ["Ga", 0.3333, 1.0, 0.1649], ["Ga", 0.1667, 0.1667, 0.1649], ["Ga", 0.3333, 0.5, 0.1649], ["Ga", 0.5, 0.8333, 0.1649], ["Ga", 0.5, 0.3333, 0.1649], ["Ga", 0.6667, 0.6667, 0.1649], ["Ga", 0.8333, 1.0, 0.1649], ["Ga", 0.6667, 0.1667, 0.1649], ["Ga", 0.8333, 0.5, 0.1649], ["Ga", 0.0, 0.8333, 0.1649], ["Ga", 1.0, 0.3333, 0.1649], ["N", 0.0, 0.5, 0.1785], ["N", 0.1667, 0.8333, 0.1785], ["N", 0.0, 0.0, 0.1785], ["N", 0.1667, 0.3333, 0.1785], ["N", 0.3333, 0.6667, 0.1785], ["N", 0.3333, 0.1667, 0.1785], ["N", 0.5, 0.5, 0.1785], ["N", 0.6667, 0.8333, 0.1785], ["N", 0.5, 0.0, 0.1785], ["N", 0.6667, 0.3333, 0.1785], ["N", 0.8333, 0.6667, 0.1785], ["N", 0.8333, 0.1667, 0.1785], ["Ga", 0.0, 0.5, 0.2199], ["Ga", 0.1667, 0.8333, 0.2199], ["Ga", 0.0, 0.0, 0.2199], ["Ga", 0.1667, 0.3333, 0.2199], ["Ga", 0.3333, 0.6667, 0.2199], ["Ga", 0.3333, 0.1667, 0.2199], ["Ga", 0.5, 0.5, 0.2199], ["Ga", 0.6667, 0.8333, 0.2199], ["Ga", 0.5, 0.0, 0.2199], ["Ga", 0.6667, 0.3333, 0.2199], ["Ga", 0.8333, 0.6667, 0.2199], ["Ga", 0.8333, 0.1667, 0.2199], ["N", 0.1667, 0.6667, 0.2334], ["N", 0.3333, 1.0, 0.2334], ["N", 0.1667, 0.1667, 0.2334], ["N", 0.3333, 0.5, 0.2334], ["N", 0.5, 0.8333, 0.2334], ["N", 0.5, 0.3333, 0.2334], ["N", 0.6667, 0.6667, 0.2334], ["N", 0.8333, 1.0, 0.2334], ["N", 0.6667, 0.1667, 0.2334], ["N", 0.8333, 0.5, 0.2334], ["N", 0.0, 0.8333, 0.2334], ["N", 1.0, 0.3333, 0.2334], ["H", 0.3333, 1.0, 0.255], ["H", 0.1667, 0.1667, 0.255], ["H", 0.3333, 0.5, 0.255], ["H", 0.5, 0.8333, 0.255], ["H", 0.6667, 0.6667, 0.255], ["H", 0.6667, 0.1667, 0.255], ["H", 0.8333, 0.5, 0.255], ["H", 0.0, 0.8333, 0.255], ["H", 1.0, 0.3333, 0.255], ["O", 0.1666, 0.7053, 0.6862], ["O", 0.9873, 0.3317, 0.6796], ["O", 0.0267, 0.8595, 0.68], ["O", 0.5089, 0.5235, 0.8644], ["O", 0.505, 0.6661, 0.9161], ["Sc", 0.9972, 0.6809, 0.6552], ["O", 0.1214, 0.3485, 0.8462], ["O", 0.6593, 0.3217, 0.6314], ["O", 0.4806, 0.2761, 0.7971], ["O", 0.7895, 0.2736, 0.8482], ["O", 0.8483, 0.6851, 0.6307], ["Nd", 0.6568, 0.1495, 0.8883], ["N", 0.176, 0.8511, 0.6342], ["O", 0.3403, 0.6588, 0.9601], ["Sc", 0.4158, 0.5174, 0.7266], ["O", 0.9552, 0.3365, 0.7407], ["Sc", 0.0865, 0.297, 0.7152], ["Sc", 0.8612, 0.7134, 0.8128], ["Sc", 0.8441, 0.4962, 0.9342], ["O", 0.8445, 0.1609, 0.961], ["Sc", 0.4988, 0.1709, 0.6516], ["O", 0.4677, 0.7225, 0.7325], ["O", 0.835, 0.8165, 0.7809], ["O", 0.3461, 0.8474, 0.911], ["O", 0.8181, 0.1699, 0.633], ["O", 0.8559, 0.3391, 0.9087], ["O", 0.8122, 0.0102, 0.68], ["O", 0.0051, 0.6653, 0.804], ["Sc", 0.9951, 0.3249, 0.9372], ["Sc", 0.8673, 0.4321, 0.8204], ["O", 0.5206, 0.9079, 0.6833], ["O", 0.0177, 0.873, 0.7349], ["Sc", 0.5067, 0.3703, 0.8886], ["Sc", 0.3367, 0.3612, 0.6615], ["O", 0.4971, 0.5013, 0.9624], ["Sc", 0.6589, 0.4015, 0.7083], ["Sc", 0.1835, 0.6774, 0.8915], ["O", 0.3474, 0.337, 0.9149], ["O", 0.3321, 0.0161, 0.6827], ["Nd", 0.1639, 0.3192, 0.7955], ["O", 0.6343, 0.2268, 0.6847], ["O", 0.4802, 0.4924, 0.6339], ["N", 0.1743, 0.4905, 0.9016], ["Sc", 0.6605, 0.6594, 0.9399], ["Sc", 0.6651, 0.9842, 0.6512], ["O", 0.682, 0.3584, 0.9625], ["O", 0.3621, 0.4598, 0.8179], ["O", 0.6347, 0.022, 0.7394], ["O", 0.0327, 0.4449, 0.7981], ["Sc", 0.168, 0.16, 0.9341], ["Sc", 0.3072, 0.5036, 0.859], ["Sc", 0.3296, 0.8368, 0.6569], ["Sc", 0.5018, 0.3276, 0.9467], ["Sc", 0.5037, 0.0769, 0.7147], ["O", 0.6578, 0.4916, 0.9164], ["Sc", 0.9956, 0.3719, 0.8727], ["O", 0.4991, 0.1947, 0.9122], ["O", 0.9922, 0.1618, 0.9153], ["O", 0.6643, 0.8322, 0.9612], ["Nd", 0.0353, 0.5613, 0.7555], ["O", 0.6613, 0.9655, 0.9105], ["N", 0.5292, 0.2353, 0.7395], ["Nd", 0.6751, 0.6455, 0.6599], ["O", 0.9808, 0.4767, 0.9605], ["O", 0.6567, 0.8245, 0.6324], ["Sc", 0.4361, 0.8411, 0.7634], ["N", 0.3161, 0.6939, 0.8514], ["O", 0.0141, 0.5429, 0.8544], ["O", 0.9621, 0.0954, 0.733], ["Sc", 0.4568, 0.8544, 0.824], ["Sc", 0.485, 0.8293, 0.9372], ["Sc", 0.8088, 0.1784, 0.7612], ["O", 0.169, 0.3364, 0.9592], ["O", 0.8121, 0.8191, 0.9136], ["Sc", 0.5175, 0.4282, 0.8267], ["O", 0.8426, 0.6705, 0.9594], ["Sc", 0.1582, 0.5087, 0.6595], ["O", 0.1641, 0.9889, 0.916], ["O", 0.2737, 0.7028, 0.7851], ["O", 0.7444, 0.7753, 0.709], ["Sc", 0.0016, 0.0004, 0.7646], ["O", 0.5305, 0.2812, 0.853], ["N", 0.9971, 0.5091, 0.6363], ["O", 0.1197, 0.1552, 0.683], ["O", 0.4996, 0.0067, 0.6325], ["O", 0.897, 0.0983, 0.7888], ["N", 0.3254, 0.1532, 0.9603], ["Sc", 0.8273, 0.359, 0.6581], ["Sc", 0.3222, 0.5021, 0.9327], ["Sc", 0.8301, 0.0027, 0.9363], ["O", 0.0125, 0.0317, 0.6312], ["Sc", 0.5772, 0.1853, 0.819], ["O", 0.6407, 0.9589, 0.8448], ["Sc", 0.1577, 0.63, 0.8205], ["O", 0.9945, 0.989, 0.9589], ["O", 0.1676, 0.3466, 0.6352], ["Sc", 0.9447, 0.9611, 0.7013], ["Sc", 0.1731, 0.8678, 0.7092], ["O", 0.7384, 0.2816, 0.7892], ["O", 0.329, 0.9315, 0.7398], ["O", 0.1871, 0.1084, 0.7803], ["O", 0.0098, 0.6699, 0.9135], ["Nd", 0.6493, 0.7874, 0.8765], ["Sc", 0.7548, 0.9287, 0.8108], ["Sc", 0.9855, 0.8249, 0.9284], ["Sc", 0.6411, 0.3926, 0.7684], ["O", 0.5075, 0.4384, 0.6908], ["Sc", 0.6319, 0.8786, 0.7125], ["O", 0.7207, 0.5109, 0.8127], ["O", 0.4688, 0.9761, 0.9607], ["Sc", 0.987, 0.1748, 0.6542], ["O", 0.577, 0.5319, 0.7507], ["O", 0.317, 0.6707, 0.6359], ["O", 0.8106, 0.5182, 0.6784], ["O", 0.2365, 0.3936, 0.746], ["N", 0.8159, 0.5272, 0.743], ["O", 0.8024, 0.8177, 0.8384], ["Sc", 0.1595, 0.0105, 0.6524], ["O", 0.3365, 0.1903, 0.6355], ["Sc", 0.7788, 0.6881, 0.7442], ["Sc", 0.3495, 0.0181, 0.9315], ["Sc", 0.3663, 0.1008, 0.7716], ["O", 0.2705, 0.4575, 0.6897], ["O", 0.5719, 0.8368, 0.7928], ["N", 0.4398, 0.0046, 0.8006]]}, "structure_after_r2scan": {"lattice_angstrom": [[9.567, 5.524, 0.0], [-9.567, 5.524, 0.0], [0.0, 0.0, 47.248]], "sites_fractional": [["Ga", 0.0006, 0.5058, 0.5968], ["Ga", 0.1673, 0.8372, 0.5949], ["Ga", 0.9993, 0.0033, 0.593], ["Ga", 0.1668, 0.339, 0.5949], ["Ga", 0.3299, 0.6692, 0.5961], ["Ga", 0.3338, 0.1738, 0.5937], ["Ga", 0.4973, 0.5023, 0.5944], ["Ga", 0.6651, 0.8313, 0.5938], ["Ga", 0.4991, 0.0033, 0.5923], ["Ga", 0.6685, 0.3379, 0.5929], ["Ga", 0.8368, 0.6716, 0.5923], ["Ga", 0.8316, 0.1709, 0.5932], ["N", 0.1664, 0.6696, 0.5806], ["N", 0.3344, 0.0072, 0.5803], ["N", 0.1683, 0.1735, 0.5805], ["N", 0.3321, 0.5046, 0.5811], ["N", 0.498, 0.8342, 0.5811], ["N", 0.5003, 0.3376, 0.5805], ["N", 0.6653, 0.6664, 0.5803], ["N", 0.8308, 0.0019, 0.5806], ["N", 0.666, 0.1692, 0.5795], ["N", 0.8349, 0.5029, 0.5801], ["N", 0.0022, 0.8393, 0.5795], ["N", 1.0, 0.3372, 0.5812], ["Ga", 0.1665, 0.6667, 0.5397], ["Ga", 0.3329, 0.0007, 0.539], ["Ga", 0.1672, 0.1681, 0.5391], ["Ga", 0.3329, 0.5009, 0.5395], ["Ga", 0.499, 0.8326, 0.5393], ["Ga", 0.5, 0.3339, 0.539], ["Ga", 0.6664, 0.6663, 0.539], ["Ga", 0.8329, 0.0001, 0.5391], ["Ga", 0.6667, 0.167, 0.5385], ["Ga", 0.8345, 0.5004, 0.5391], ["Ga", 0.0009, 0.8342, 0.5387], ["Ga", 0.0005, 0.3347, 0.5396], ["N", 0.0, 0.5, 0.5253], ["N", 0.1667, 0.8333, 0.5253], ["N", 0.0, 0.0, 0.5253], ["N", 0.1667, 0.3333, 0.5253], ["N", 0.3333, 0.6667, 0.5253], ["N", 0.3333, 0.1667, 0.5253], ["N", 0.5, 0.5, 0.5253], ["N", 0.6667, 0.8333, 0.5253], ["N", 0.5, 0.0, 0.5253], ["N", 0.6667, 0.3333, 0.5253], ["N", 0.8333, 0.6667, 0.5253], ["N", 0.8333, 0.1667, 0.5253], ["Ga", 0.0, 0.5, 0.4839], ["Ga", 0.1667, 0.8333, 0.4839], ["Ga", 0.0, 0.0, 0.4839], ["Ga", 0.1667, 0.3333, 0.4839], ["Ga", 0.3333, 0.6667, 0.4839], ["Ga", 0.3333, 0.1667, 0.4839], ["Ga", 0.5, 0.5, 0.4839], ["Ga", 0.6667, 0.8333, 0.4839], ["Ga", 0.5, 0.0, 0.4839], ["Ga", 0.6667, 0.3333, 0.4839], ["Ga", 0.8333, 0.6667, 0.4839], ["Ga", 0.8333, 0.1667, 0.4839], ["N", 0.1667, 0.6667, 0.4703], ["N", 0.3333, 1.0, 0.4703], ["N", 0.1667, 0.1667, 0.4703], ["N", 0.3333, 0.5, 0.4703], ["N", 0.5, 0.8333, 0.4703], ["N", 0.5, 0.3333, 0.4703], ["N", 0.6667, 0.6667, 0.4703], ["N", 0.8333, 1.0, 0.4703], ["N", 0.6667, 0.1667, 0.4703], ["N", 0.8333, 0.5, 0.4703], ["N", 0.0, 0.8333, 0.4703], ["N", 1.0, 0.3333, 0.4703], ["Ga", 0.1667, 0.6667, 0.4289], ["Ga", 0.3333, 1.0, 0.4289], ["Ga", 0.1667, 0.1667, 0.4289], ["Ga", 0.3333, 0.5, 0.4289], ["Ga", 0.5, 0.8333, 0.4289], ["Ga", 0.5, 0.3333, 0.4289], ["Ga", 0.6667, 0.6667, 0.4289], ["Ga", 0.8333, 1.0, 0.4289], ["Ga", 0.6667, 0.1667, 0.4289], ["Ga", 0.8333, 0.5, 0.4289], ["Ga", 0.0, 0.8333, 0.4289], ["Ga", 1.0, 0.3333, 0.4289], ["N", 0.0, 0.5, 0.4154], ["N", 0.1667, 0.8333, 0.4154], ["N", 0.0, 0.0, 0.4154], ["N", 0.1667, 0.3333, 0.4154], ["N", 0.3333, 0.6667, 0.4154], ["N", 0.3333, 0.1667, 0.4154], ["N", 0.5, 0.5, 0.4154], ["N", 0.6667, 0.8333, 0.4154], ["N", 0.5, 0.0, 0.4154], ["N", 0.6667, 0.3333, 0.4154], ["N", 0.8333, 0.6667, 0.4154], ["N", 0.8333, 0.1667, 0.4154], ["Ga", 0.0, 0.5, 0.374], ["Ga", 0.1667, 0.8333, 0.374], ["Ga", 0.0, 0.0, 0.374], ["Ga", 0.1667, 0.3333, 0.374], ["Ga", 0.3333, 0.6667, 0.374], ["Ga", 0.3333, 0.1667, 0.374], ["Ga", 0.5, 0.5, 0.374], ["Ga", 0.6667, 0.8333, 0.374], ["Ga", 0.5, 0.0, 0.374], ["Ga", 0.6667, 0.3333, 0.374], ["Ga", 0.8333, 0.6667, 0.374], ["Ga", 0.8333, 0.1667, 0.374], ["N", 0.1667, 0.6667, 0.3604], ["N", 0.3333, 1.0, 0.3604], ["N", 0.1667, 0.1667, 0.3604], ["N", 0.3333, 0.5, 0.3604], ["N", 0.5, 0.8333, 0.3604], ["N", 0.5, 0.3333, 0.3604], ["N", 0.6667, 0.6667, 0.3604], ["N", 0.8333, 1.0, 0.3604], ["N", 0.6667, 0.1667, 0.3604], ["N", 0.8333, 0.5, 0.3604], ["N", 0.0, 0.8333, 0.3604], ["N", 1.0, 0.3333, 0.3604], ["H", 0.3333, 1.0, 0.3388], ["H", 0.1667, 0.1667, 0.3388], ["H", 0.3333, 0.5, 0.3388], ["H", 0.5, 0.8333, 0.3388], ["H", 0.6667, 0.6667, 0.3388], ["H", 0.6667, 0.1667, 0.3388], ["H", 0.8333, 0.5, 0.3388], ["H", 0.0, 0.8333, 0.3388], ["H", 1.0, 0.3333, 0.3388], ["Ga", 0.9973, 0.4924, 0.9988], ["Ga", 0.1686, 0.8305, 0.0073], ["Ga", 0.9994, 0.9966, 0.9978], ["Ga", 0.1674, 0.3292, 0.999], ["Ga", 0.3357, 0.6617, 0.9985], ["Ga", 0.3294, 0.159, 0.9989], ["Ga", 0.4985, 0.4957, 0.0014], ["Ga", 0.6665, 0.8303, 0.9999], ["Ga", 0.4983, 0.9949, 0.9987], ["Ga", 0.6709, 0.3309, 0.0008], ["Ga", 0.8343, 0.6607, 0.9987], ["Ga", 0.8334, 0.1617, 0.9994], ["N", 0.1668, 0.661, 0.0125], ["N", 0.335, 0.9968, 0.0146], ["N", 0.1638, 0.1615, 0.0131], ["N", 0.3317, 0.4955, 0.0138], ["N", 0.4994, 0.8293, 0.0133], ["N", 0.4995, 0.3279, 0.0136], ["N", 0.6692, 0.6637, 0.0131], ["N", 0.8342, 0.9952, 0.0133], ["N", 0.6659, 0.1607, 0.013], ["N", 0.8368, 0.4993, 0.014], ["N", 0.9996, 0.8301, 0.0128], ["N", 0.001, 0.3293, 0.0133], ["Ga", 0.1667, 0.6635, 0.0551], ["Ga", 0.3359, 0.002, 0.0557], ["Ga", 0.166, 0.1663, 0.0543], ["Ga", 0.3326, 0.499, 0.0548], ["Ga", 0.5, 0.833, 0.0544], ["Ga", 0.4999, 0.3325, 0.0547], ["Ga", 0.6671, 0.6666, 0.0546], ["Ga", 0.8336, 0.9997, 0.0544], ["Ga", 0.6667, 0.1656, 0.0544], ["Ga", 0.8339, 0.5002, 0.0548], ["Ga", 0.9978, 0.8334, 0.0552], ["Ga", 0.0002, 0.3324, 0.0544], ["N", 0.0, 0.5, 0.0685], ["N", 0.1667, 0.8333, 0.0685], ["N", 0.0, 0.0, 0.0685], ["N", 0.1667, 0.3333, 0.0685], ["N", 0.3333, 0.6667, 0.0685], ["N", 0.3333, 0.1667, 0.0685], ["N", 0.5, 0.5, 0.0685], ["N", 0.6667, 0.8333, 0.0685], ["N", 0.5, 0.0, 0.0685], ["N", 0.6667, 0.3333, 0.0685], ["N", 0.8333, 0.6667, 0.0685], ["N", 0.8333, 0.1667, 0.0685], ["Ga", 0.0, 0.5, 0.1099], ["Ga", 0.1667, 0.8333, 0.1099], ["Ga", 0.0, 0.0, 0.1099], ["Ga", 0.1667, 0.3333, 0.1099], ["Ga", 0.3333, 0.6667, 0.1099], ["Ga", 0.3333, 0.1667, 0.1099], ["Ga", 0.5, 0.5, 0.1099], ["Ga", 0.6667, 0.8333, 0.1099], ["Ga", 0.5, 0.0, 0.1099], ["Ga", 0.6667, 0.3333, 0.1099], ["Ga", 0.8333, 0.6667, 0.1099], ["Ga", 0.8333, 0.1667, 0.1099], ["N", 0.1667, 0.6667, 0.1235], ["N", 0.3333, 1.0, 0.1235], ["N", 0.1667, 0.1667, 0.1235], ["N", 0.3333, 0.5, 0.1235], ["N", 0.5, 0.8333, 0.1235], ["N", 0.5, 0.3333, 0.1235], ["N", 0.6667, 0.6667, 0.1235], ["N", 0.8333, 1.0, 0.1235], ["N", 0.6667, 0.1667, 0.1235], ["N", 0.8333, 0.5, 0.1235], ["N", 0.0, 0.8333, 0.1235], ["N", 1.0, 0.3333, 0.1235], ["Ga", 0.1667, 0.6667, 0.1649], ["Ga", 0.3333, 1.0, 0.1649], ["Ga", 0.1667, 0.1667, 0.1649], ["Ga", 0.3333, 0.5, 0.1649], ["Ga", 0.5, 0.8333, 0.1649], ["Ga", 0.5, 0.3333, 0.1649], ["Ga", 0.6667, 0.6667, 0.1649], ["Ga", 0.8333, 1.0, 0.1649], ["Ga", 0.6667, 0.1667, 0.1649], ["Ga", 0.8333, 0.5, 0.1649], ["Ga", 0.0, 0.8333, 0.1649], ["Ga", 1.0, 0.3333, 0.1649], ["N", 0.0, 0.5, 0.1785], ["N", 0.1667, 0.8333, 0.1785], ["N", 0.0, 0.0, 0.1785], ["N", 0.1667, 0.3333, 0.1785], ["N", 0.3333, 0.6667, 0.1785], ["N", 0.3333, 0.1667, 0.1785], ["N", 0.5, 0.5, 0.1785], ["N", 0.6667, 0.8333, 0.1785], ["N", 0.5, 0.0, 0.1785], ["N", 0.6667, 0.3333, 0.1785], ["N", 0.8333, 0.6667, 0.1785], ["N", 0.8333, 0.1667, 0.1785], ["Ga", 0.0, 0.5, 0.2199], ["Ga", 0.1667, 0.8333, 0.2199], ["Ga", 0.0, 0.0, 0.2199], ["Ga", 0.1667, 0.3333, 0.2199], ["Ga", 0.3333, 0.6667, 0.2199], ["Ga", 0.3333, 0.1667, 0.2199], ["Ga", 0.5, 0.5, 0.2199], ["Ga", 0.6667, 0.8333, 0.2199], ["Ga", 0.5, 0.0, 0.2199], ["Ga", 0.6667, 0.3333, 0.2199], ["Ga", 0.8333, 0.6667, 0.2199], ["Ga", 0.8333, 0.1667, 0.2199], ["N", 0.1667, 0.6667, 0.2334], ["N", 0.3333, 1.0, 0.2334], ["N", 0.1667, 0.1667, 0.2334], ["N", 0.3333, 0.5, 0.2334], ["N", 0.5, 0.8333, 0.2334], ["N", 0.5, 0.3333, 0.2334], ["N", 0.6667, 0.6667, 0.2334], ["N", 0.8333, 1.0, 0.2334], ["N", 0.6667, 0.1667, 0.2334], ["N", 0.8333, 0.5, 0.2334], ["N", 0.0, 0.8333, 0.2334], ["N", 1.0, 0.3333, 0.2334], ["H", 0.3333, 1.0, 0.255], ["H", 0.1667, 0.1667, 0.255], ["H", 0.3333, 0.5, 0.255], ["H", 0.5, 0.8333, 0.255], ["H", 0.6667, 0.6667, 0.255], ["H", 0.6667, 0.1667, 0.255], ["H", 0.8333, 0.5, 0.255], ["H", 0.0, 0.8333, 0.255], ["H", 1.0, 0.3333, 0.255], ["O", 0.1708, 0.7044, 0.6857], ["O", 0.9894, 0.3329, 0.6802], ["O", 0.0331, 0.8606, 0.6804], ["O", 0.5149, 0.5135, 0.8647], ["O", 0.5045, 0.6561, 0.9156], ["Sc", 0.9969, 0.6823, 0.6555], ["O", 0.1256, 0.3346, 0.8462], ["O", 0.6617, 0.3199, 0.6317], ["O", 0.4908, 0.267, 0.7973], ["O", 0.794, 0.2603, 0.8483], ["O", 0.8489, 0.6854, 0.6308], ["Nd", 0.6603, 0.1434, 0.8878], ["N", 0.1773, 0.8523, 0.6341], ["O", 0.3432, 0.6495, 0.9601], ["Sc", 0.4192, 0.5127, 0.7259], ["O", 0.9676, 0.3337, 0.7423], ["Sc", 0.0915, 0.2944, 0.716], ["Sc", 0.8642, 0.7032, 0.813], ["Sc", 0.8435, 0.4861, 0.9337], ["O", 0.8468, 0.1524, 0.961], ["Sc", 0.5011, 0.1716, 0.6525], ["O", 0.4729, 0.7178, 0.7321], ["O", 0.8405, 0.8071, 0.7809], ["O", 0.3414, 0.8338, 0.9111], ["O", 0.8198, 0.1689, 0.6333], ["O", 0.854, 0.3269, 0.9089], ["O", 0.8158, 0.0113, 0.68], ["O", 0.009, 0.6516, 0.8057], ["Sc", 0.9963, 0.3176, 0.9375], ["Sc", 0.8745, 0.423, 0.8214], ["O", 0.5244, 0.9088, 0.6836], ["O", 0.0204, 0.8712, 0.7346], ["Sc", 0.5087, 0.3579, 0.8887], ["Sc", 0.3389, 0.364, 0.6607], ["O", 0.4984, 0.4922, 0.9622], ["Sc", 0.6529, 0.4019, 0.7096], ["Sc", 0.1798, 0.6607, 0.8917], ["O", 0.3483, 0.3261, 0.9147], ["O", 0.3348, 0.015, 0.6826], ["Nd", 0.1665, 0.308, 0.7957], ["O", 0.6359, 0.2285, 0.6853], ["O", 0.4838, 0.4963, 0.6335], ["N", 0.1721, 0.4756, 0.9023], ["Sc", 0.6601, 0.6506, 0.9393], ["Sc", 0.6679, 0.9825, 0.6515], ["O", 0.6823, 0.3492, 0.9625], ["O", 0.366, 0.444, 0.818], ["O", 0.6399, 0.0171, 0.7395], ["O", 0.041, 0.433, 0.7994], ["Sc", 0.1679, 0.1504, 0.9336], ["Sc", 0.3125, 0.4892, 0.859], ["Sc", 0.3327, 0.8373, 0.6569], ["Sc", 0.503, 0.3176, 0.9464], ["Sc", 0.5099, 0.0738, 0.7151], ["O", 0.6575, 0.4804, 0.9166], ["Sc", 0.9988, 0.3527, 0.8733], ["O", 0.501, 0.1835, 0.9119], ["O", 0.9929, 0.1552, 0.9147], ["O", 0.6653, 0.8251, 0.9607], ["Nd", 0.0454, 0.5549, 0.7588], ["O", 0.6606, 0.9566, 0.9093], ["N", 0.5354, 0.2318, 0.74], ["Nd", 0.6762, 0.6402, 0.6605], ["O", 0.9814, 0.4701, 0.9604], ["O", 0.6588, 0.8209, 0.6331], ["Sc", 0.442, 0.837, 0.7635], ["N", 0.3241, 0.6804, 0.8517], ["O", 0.0209, 0.5286, 0.8556], ["O", 0.9583, 0.089, 0.7336], ["Sc", 0.46, 0.8432, 0.8236], ["Sc", 0.4842, 0.8197, 0.9365], ["Sc", 0.8181, 0.1708, 0.7613], ["O", 0.1698, 0.3275, 0.9593], ["O", 0.811, 0.81, 0.9126], ["Sc", 0.5228, 0.4151, 0.8271], ["O", 0.8429, 0.6633, 0.959], ["Sc", 0.159, 0.5112, 0.6607], ["O", 0.1636, 0.9794, 0.9158], ["O", 0.2787, 0.6982, 0.7859], ["O", 0.7486, 0.7709, 0.7071], ["Sc", 0.0042, 0.9956, 0.7652], ["O", 0.5371, 0.2682, 0.8534], ["N", 0.9966, 0.5091, 0.6367], ["O", 0.1198, 0.1535, 0.6835], ["O", 0.5019, 0.0075, 0.6327], ["O", 0.9037, 0.0905, 0.7896], ["N", 0.325, 0.1426, 0.9599], ["Sc", 0.8278, 0.3603, 0.6594], ["Sc", 0.3234, 0.4917, 0.9328], ["Sc", 0.8294, 0.9952, 0.9354], ["O", 0.0177, 0.0351, 0.6315], ["Sc", 0.5876, 0.1757, 0.8187], ["O", 0.6415, 0.9469, 0.8448], ["Sc", 0.1637, 0.6162, 0.8217], ["O", 0.994, 0.9814, 0.9584], ["O", 0.1684, 0.3486, 0.6353], ["Sc", 0.9473, 0.9595, 0.7013], ["Sc", 0.1776, 0.8652, 0.7094], ["O", 0.7489, 0.2754, 0.7892], ["O", 0.3344, 0.9289, 0.7398], ["O", 0.1915, 0.1061, 0.7803], ["O", 0.0064, 0.6587, 0.9129], ["Nd", 0.6478, 0.7779, 0.8764], ["Sc", 0.7576, 0.9185, 0.8114], ["Sc", 0.9839, 0.8151, 0.9277], ["Sc", 0.6534, 0.3885, 0.769], ["O", 0.5057, 0.4339, 0.6893], ["Sc", 0.6361, 0.8752, 0.7123], ["O", 0.7253, 0.5012, 0.8129], ["O", 0.466, 0.9646, 0.9606], ["Sc", 0.9881, 0.1756, 0.6549], ["O", 0.5909, 0.521, 0.7454], ["O", 0.3164, 0.6709, 0.6358], ["O", 0.8078, 0.5216, 0.679], ["O", 0.2439, 0.3859, 0.7466], ["N", 0.8325, 0.5288, 0.7451], ["O", 0.7987, 0.802, 0.8386], ["Sc", 0.1637, 0.0126, 0.6531], ["O", 0.3399, 0.1917, 0.6355], ["Sc", 0.7942, 0.6876, 0.743], ["Sc", 0.3493, 0.0071, 0.9307], ["Sc", 0.3721, 0.096, 0.7719], ["O", 0.2727, 0.4569, 0.6901], ["O", 0.5764, 0.8257, 0.7926], ["N", 0.4502, 0.9973, 0.7995]]}, "definitions": "The barrier for holes is the channel's valence edge less the insulator's, and that for electrons is the insulator's conduction edge less the channel's. By our own rule, the glass's valence edge passes over one filled level for every 20 anions, which in oxides usually puts it 0.2 to 0.7 eV under the highest, and with nitrogen can put it further. Its conduction edge passes over up to as many empty levels that are spread over fewer than ten atoms.", "run_times": ["r²SCAN and HSE06 on the channel's crystal in our DFT code (4 atoms): 11 s on 16 vCPUs (Intel Xeon).", "melt, quench and vibrations of the glass with PET-MAD, 6 runs (102 atoms): 1,463 to 1,666 s each on 4 vCPUs (AMD EPYC, Intel Xeon).", "r²SCAN relaxation of the glass in our DFT code, 6 runs (102 atoms): 196 to 900 s each on 16 vCPUs (AMD EPYC, Intel Xeon).", "levels of the glass in our DFT code, once with HSE06 and twice with dielectric-dependent PBE0, 6 runs (102 atoms): 392 to 574 s each on 16 vCPUs (Intel Xeon).", "melt and quench of the insulator on the channel with PET-MAD, 10 runs (293 atoms): 1,364 to 2,075 s each on 16 vCPUs (AMD EPYC).", "r²SCAN relaxation of the stack in our DFT code, 10 runs (383 atoms): 501 to 1,733 s each on 16 vCPUs (Intel Xeon)."]}